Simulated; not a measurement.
{"formula": "RhZn2", "space_group": "Pnma", "property": "plasma frequency and Fermi velocity", "method": {"name": "r²SCAN", "program": "The DFT code and BoltzTraP2 26.3.1", "known_error": "In our tests on 28 metals, its plasma frequencies missed the measured ones by 13% in the median and were mostly too high, most of all in the magnets Fe and FeSn, at 1.7 and 2.6 times the measured."}, "notes": ["BoltzTraP2 interpolated the bands from 565 irreducible k-points. The sums over the Fermi surface are at 300 K, without spin–orbit coupling. The plasma frequency is Drude's, unscreened. All electrons are taken to have one mean free path λ, which isn't calculated. Correlations that make electrons heavier are left out."], "caution": "The crystal's structure or ground state is in some doubt; see the notes after the results.", "values": {"plasma_frequency_eV": 4.6, "rms_fermi_velocity_1e5_m_per_s": 5.83, "resistivity_times_mean_free_path_1e-16_ohm_m2": 14.1, "lowest_plasma_frequency_eV": 3.41, "highest_plasma_frequency_eV": 5.43, "resistivity_times_mean_free_path_along_best_axis_1e-16_ohm_m2": 10.6, "resistivity_times_mean_free_path_along_worst_axis_1e-16_ohm_m2": 22.6}, "structure": {"cell": {"a": 5.185, "b": 3.958, "c": 7.902}, "sites": [["Rh", "4c", 0.1414, 0.25, 0.1182], ["Zn", "4c", 0.131, 0.25, 0.778], ["Zn", "4c", 0.1446, 0.25, 0.4444]], "relaxed_in": "r²SCAN", "starting_structure": "a calculated one from the Open Quantum Materials Database"}, "ground_state": {"method": "r²SCAN", "program": "dft", "energy_above_hull_meV_per_atom": 9, "magnetic_order": "none"}, "notes_on_the_results": {"notes": ["The plasma frequency is 5.43 eV along b, 4.72 along c and 3.41 along a, with a root mean square of 4.60. On their own k-mesh, these sums have 0.32 states per eV and atom at the Fermi level.", "The resistivity times λ is 10.6 × 10⁻¹⁶ Ω m² along b, 13.7 along c and 22.6 along a, with a harmonic mean of 14.1.", "The remaining notes are on the crystal's structure and ground state.", "The crystal lies 9 meV per atom above another structure of this formula, one from Alexandria in space group Cmcm."]}, "run_times": {"this_property": ["r²SCAN single point with band energies, 5 runs (12 atoms, 288 k-points): from 10 s (bands at 96 k-points) to 33 s (bands at 320 k-points) on 16 vCPUs, summing to 87 s.", "BoltzTraP2, band interpolation and Boltzmann transport, 3 runs (12 atoms, 5 bands): from 5 s (96 irreducible k-points) to 7 s (565 irreducible k-points) on 4 vCPUs (Intel Xeon), summing to 17 s.", "Together these used 24 vCPU-minutes."]}}